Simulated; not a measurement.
{"formula": "Y5Ru3", "space_group": "I4/mcm", "property": "relaxed structure and formation energy", "method": {"name": "r²SCAN", "program": "dft", "known_error": "On alloys and other crystals with few anions or none in our tests, it missed measured formation enthalpies by 0.05 eV per atom and volumes by 1.5% on average. Its competing phases and elements may have used any of our builds. Put on one zero, their energies agreed within 0.13 meV per atom in nine of ten, but about one magnetic run in fifty ended in another state."}, "notes": ["A learned potential took the relaxation's first steps, and DFT finished it. No distortion of lower symmetry was looked for, except any that an order of spins or orbitals brings, so the crystal may be unstable against one.", "The hull is built from a list of measured and predicted phases of these elements, in the same method. Most of those were relaxed by a learned potential and then loosely by DFT, which in a few left the potential's cell as it was.", "In our tests the cohesive energies of 22 transition metals missed by 0.4 eV per atom on average, and a compound carries its elements' errors in proportion.", "The states at the Fermi level are averaged over about 0.1 eV.", "A label such as Y1 counts that element's sites, in the structure's order.", "The formation energy is relative to hcp Y (ferromagnetic in r²SCAN, unlike the real metal; the moments lower that metal by about 40 meV per Y atom) and hcp Ru."], "values": {"formation_energy_eV_per_atom": -0.28, "energy_above_hull_meV_per_atom": 50, "cohesive_energy_eV_per_atom": 5.22, "band_gap_eV": 0.0, "states_at_fermi_level_per_eV_per_atom": 0.8, "unenhanced_sommerfeld_coefficient_mJ_per_K2_per_mol_of_atoms": 1.88, "density_g_per_cm3": 6.59, "volume_Å3_per_atom": 23.56, "magnetic_order": "none", "dimensions_of_bonding": 3, "is_polar": false, "nearest_neighbours_Å": {"Ru–Ru": 2.44, "Y–Ru": 2.89}, "neighbours": {"Y1": "6 Ru (4 at 2.89 and 2 at 3.61 Å) and 8 Y at 3.38 Å", "Y2": "5 Ru (1 at 2.93, 2 at 3.02 and 2 at 3.06 Å) and 8 Y (3 at 3.38, 1 at 3.65 and 4 at 3.76 Å)", "Ru1": "10 Y (8 at 3.06 and 2 at 3.61 Å)", "Ru2": "1 Ru at 2.44 Å and 8 Y (2 at 2.89, 2 at 2.93 and 4 at 3.02 Å)"}, "lowest_mixture_of_other_formulas": [{"formula": "Y3Ru2", "space_group": "I4/mmm", "share_of_atoms": 0.75, "formation_energy_eV_per_atom": -0.331, "structure_is_by_analogy": true}, {"formula": "Y7Ru3", "space_group": "Pnma", "share_of_atoms": 0.25, "formation_energy_eV_per_atom": -0.326, "structure_is_by_analogy": true}], "energy_above_that_mixture_meV_per_atom": 50}, "structure": {"cell": {"a": 7.231, "c": 14.422}, "sites": [["Y", "4c", 0, 0, 0], ["Y", "16l", 0.1785, 0.6785, 0.1443], ["Ru", "4a", 0, 0, 0.25], ["Ru", "8h", 0.3809, 0.8809, 0]], "relaxed_in": "r²SCAN", "before_relaxation": {"source": "a calculated one from the Open Quantum Materials Database", "space_group": "I4/mcm", "cell": {"a": 7.255, "c": 14.351}, "sites": [["Y", "4c", 0, 0, 0], ["Y", "16l", 0.177, 0.677, 0.1447], ["Ru", "4a", 0, 0, 0.25], ["Ru", "8h", 0.3796, 0.8796, 0]]}}, "notes_on_the_results": {"notes": ["Another structure of this formula, one built by analogy with a form of Sc₅Ru₃, in space group P6_3/mcm, lies 14 meV per atom below the crystal. That structure has a formation energy of −0.294 eV per atom and 23.2 Å³ per atom, and is listed with 16 atoms in its primitive cell. On its own mesh of k-points, that structure's gap is zero in r²SCAN.", "No lower state came from starting with parallel or opposed spins."]}, "run_times": {"relaxation_and_ground_state": ["The learned potential PET-MAD, first guess at the structure, which DFT may not use (16 atoms): 10 s on 4 vCPUs (AMD EPYC).", "r²SCAN single point, 4 runs (16 atoms): from 10 s (5×5×5 k-mesh, light settings) to 19 s (245 k-points) on 4 vCPUs (AMD EPYC), summing to 52 s.", "r²SCAN single point, 16 runs (spin-polarised, light settings): from 7 s to 39 s (both of those: 16 atoms, 5×5×5 k-mesh) on 16 vCPUs, summing to 4.8 min.", "r²SCAN relaxation (16 atoms, 5×5×5 k-mesh, 6 steps): 18 s on 16 vCPUs (Intel Xeon).", "r²SCAN single point with band energies (16 atoms, 147 k-points, bands at 70 k-points): 21 s on 16 vCPUs (Intel Xeon).", "Together these used 92 vCPU-minutes."]}}